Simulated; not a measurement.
{"formula": "Y2Sn5", "space_group": "Pmmn", "property": "Mössbauer parameters", "of": {"nucleus": "119Sn"}, "method": {"name": "r²SCAN", "program": "dft", "known_error": "In our tests its isomer shifts missed 27 measured ones by 0.12 mm/s on average, and its splittings were typically a quarter off, and too large for tin(II)."}, "notes": ["The parameters are for atoms at rest. Velocities are for the γ ray of 23.87 keV. The splitting has the sign of eQVzz, for the excited level's tabulated quadrupole moment Q of −132 mb (Stone, IAEA, INDC(NDS)-0833, 2021). A site's number counts its element's sites in the structure's order.", "The isomer shift is against CaSnO₃ or SnO₂, from the density at the nucleus by a straight line that is fitted to the measured shifts of 27 sites. How well it ranks similar crystals hasn't been tested.", "Spin–orbit coupling is left out, which can move the gradients at and beside Sn. In our tests it moved some heavy elements' by next to nothing, and Bi's in Bi₂Se₃ by over half.", "Where the asymmetry is near 1, the signs and Vzz's axis say little."], "caution": "The crystal's structure or ground state is in some doubt; see the notes after the results.", "values": {"sites": {"Sn1": {"isomer_shift_mm_per_s": 2.22, "quadrupole_splitting_mm_per_s": -0.97, "Vzz_1e21_V_per_m2": 10.5, "asymmetry": 0.85, "Vzz_axis": "along b"}, "Sn2": {"isomer_shift_mm_per_s": 2.21, "quadrupole_splitting_mm_per_s": -0.9, "Vzz_1e21_V_per_m2": 10.1, "asymmetry": 0.72, "Vzz_axis": "along a"}, "Sn3": {"isomer_shift_mm_per_s": 2.17, "quadrupole_splitting_mm_per_s": -1.74, "Vzz_1e21_V_per_m2": 19.0, "asymmetry": 0.81, "Vzz_axis": "along c"}, "Sn4": {"isomer_shift_mm_per_s": 2.19, "quadrupole_splitting_mm_per_s": 1.2, "Vzz_1e21_V_per_m2": -14.5, "asymmetry": 0.02, "Vzz_axis": "along c"}, "Sn5": {"isomer_shift_mm_per_s": 2.13, "quadrupole_splitting_mm_per_s": -1.47, "Vzz_1e21_V_per_m2": 15.6, "asymmetry": 0.94, "Vzz_axis": "along c"}}, "mean_isomer_shift_mm_per_s": 2.18}, "structure": {"origin_choice": 2, "cell": {"a": 4.335, "b": 4.423, "c": 19.383}, "sites": [["Y", "2a", 0.25, 0.25, 0.1276], ["Y", "2b", 0.25, 0.75, 0.6977], ["Sn", "2a", 0.25, 0.25, 0.4261], ["Sn", "2a", 0.25, 0.25, 0.5753], ["Sn", "2a", 0.25, 0.25, 0.8408], ["Sn", "2b", 0.25, 0.75, 0.0019], ["Sn", "2b", 0.25, 0.75, 0.2629]], "relaxed_in": "r²SCAN", "starting_structure": "a calculated one from the Materials Cloud three-dimensional crystals database, as copied in the data set Massive Atomic Diversity"}, "ground_state": {"method": "r²SCAN", "program": "dft", "energy_above_hull_meV_per_atom": 0, "magnetic_order": "none"}, "notes_on_the_results": {"notes": ["At Sn2, a coarser mesh of k-points changes the quadrupole splitting by 0.06 mm/s.", "By Löwdin's projections, Sn3's valence shell holds 1.42 s and 2.79 p electrons, of which the p orbital along the axis of Vzz holds 0.78 electrons, and the two across it 1.00 each on average; Sn4's valence shell holds 1.45 s and 2.66 p electrons, of which the p orbital along the axis of Vzz holds 1.03 electrons, and the two across it 0.81 each on average; Sn5's valence shell holds 1.42 s and 2.84 p electrons, of which the p orbital along the axis of Vzz holds 0.81 electrons, and the two across it 1.01 each on average. These counts move charge from anions to cations, so they compare only between sites with like neighbours, and to about 0.03 electron. In our tests such counts followed large changes of a gradient, but not always those of about 10%. In a few test crystals an s electron was worth about +3.6 mm/s of shift, and a p electron −0.4.", "The remaining notes are on the crystal's structure and ground state.", "Learned potentials relaxed some other structures of this formula and put them higher, and DFT didn't calculate them, so one may still be lower."]}, "run_times": {"this_property": ["r²SCAN single point with electric field gradients, 2 runs (14 atoms): 12 s (252 k-points) and 15 s (576 k-points) on 16 vCPUs (AMD EPYC).", "r²SCAN single point (14 atoms, 252 k-points): 16 s on 16 vCPUs (AMD EPYC).", "Together these used 11 vCPU-minutes."]}}